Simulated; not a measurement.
{"property": "migration barrier of a dopant or an impurity", "host": "YOF", "host_structure": "rhombohedral", "guest": "Hf", "defect": "interstitial Hf", "charge": 4, "unpaired_electrons": 0, "choice_of_charge": "A rough first look in r²SCAN tried the charges +4, +3 and +2. This one was taken as the lowest of those over part of the gap. It needn't be the stable one at a given Fermi level.", "definition": "The highest point of the lowest path that was found on which the guest can travel without end in at least one direction, counted from the defect's lowest form (a form is a relaxed local minimum), at a fixed charge and spin. As for diffusion in equilibrium, the path needn't pass through that form, though a guest that starts there has to get out of it first. The guest may take a host atom's site while that atom stays beside it (within 3.3 Å for the lowest form, unless the path has a lower one, and about 4.7 Å on the way, or 0.3 Å more in the larger cell). It leaves out the energy to form the defect, and any trapping at others.", "method": "Plane-wave PAW DFT in our DFT code, on the host's r²SCAN lattice, with the supercell fixed and all atoms free. Forms were relaxed from many starts and joined by climbing-image elastic bands, in r²SCAN at 420 eV, in 96 sites with one mean-value k-point. The search then went on from its low forms and hops in 288 sites with the Γ point. In all it took 225 relaxations and 153 bands in r²SCAN. r²SCAN's barrier is from single points on the deciding structures, at 520 eV with one mean-value k-point. HSE06's adds to each of those the change from r²SCAN to HSE06 in the 96-site cell, where both relaxed the forms and the bands. HSE06 had no search of its own. The barrier has no spin polarisation. Single points at 420 eV, with the searches' k-points, then tested the lowest form and the highest saddle against r²SCAN's triplet and, if that lay under 2.5 eV above, against a start with opposite spins. Warnings about magnetism can come from those. A charged cell has a uniform background, and no correction, which would nearly cancel in a barrier. There is no zero-point, thermal, spin–orbit or added dispersion term.", "known_errors": "Against measured barriers of interstitials, r²SCAN missed 13 in covalent semiconductors, mostly silicon, by 0.11 eV on average (at worst 0.75 too low); 5 of H, Li and He in TiO₂, SnO₂ and In₂O₃ by 0.42 eV on average (at worst 1.15 too low); and 10 loosely measured ones, most in nitrides, by 0.43 eV on average (at worst 1.15 too low). HSE06 did about as well. None was of a halogen or in HfO₂, ZrO₂ or Al₂O₃, and a measured barrier can include trapping or be along a harder direction. The search can miss a lower form or path. A second one, with other random starts and twice the effort, moved 3 of 97 barriers by over 0.1 eV. VASP, on the same structures, came within 0.02 eV of 18 r²SCAN barriers of closed-shell defects in hosts with a gap, on average, and 0.11 at worst.", "doubts": ["Some of these results are doubtful; see the notes after them."], "migration_barrier_eV": {"r2SCAN": 3.5, "HSE06": 3.59}, "r2SCAN_barrier_is_for_travel": "within the (0 0 1) plane", "directions": {"about": "These are r²SCAN's as relaxed, and those by extent count from form A. Directions and planes are in the conventional cell, and stand for their equivalents, which together may span more dimensions than one path does. All but the lowest had a lighter search, and so are upper bounds.", "r2SCAN_barriers_by_extent_of_travel_eV": {"within the (0 0 1) plane": 3.51, "in all three dimensions": 4.56}, "if_it_never_rests_on_a_host_site": {"r2SCAN_barrier_eV": 3.6, "from_a_form_whose_r2SCAN_energy_is_eV": 0.95, "which_is": "Hf between the sites. Nearest to the guest are 6 O at 2.12 Å and 1 F at 2.25 Å."}}, "path": {"about": "Structures and energies here are r²SCAN's as relaxed, before the final single points, and energies count from form A. A letter stands for all of a form's copies by symmetry, and a hop may be taken either way. Up to five of the lowest forms are listed, with those on the path. Other atoms than those named may lie well off their sites.", "forms": {"A": {"r2SCAN_energy_eV": 0.0, "is": "Hf 0.4 Å from a site of Y, with a displaced Y atom 3.2 Å from it. Nearest to the guest are 4 O at 1.99 to 2.05 Å and 2 F at 2.27 to 2.34 Å."}, "B": {"r2SCAN_energy_eV": 0.17, "is": "Hf 0.4 Å from a site of Y, with a displaced Y atom 3.1 Å from it. Nearest to the guest are 4 O at 1.96 to 2.17 Å, 1 F at 2.23 Å and 1 F at 2.44 Å."}, "C": {"r2SCAN_energy_eV": 0.95, "is": "Hf between the sites. Nearest to the guest are 6 O at 2.12 Å and 1 F at 2.25 Å."}, "D": {"r2SCAN_energy_eV": 1.09, "is": "Hf between the sites. Nearest to the guest are 2 O at 2.03 Å and 6 F at 2.14 to 2.15 Å."}, "E": {"r2SCAN_energy_eV": 1.37, "is": "Hf 0.3 Å from a site of Y, with a displaced Y atom 2.9 Å from it. Nearest to the guest are 4 O at 1.97 to 2.28 Å and 3 F at 2.14 to 2.22 Å."}}, "hops": [{"hop": 1, "between": ["A", "B"], "largest_moves": "F by 0.8 Å, F by 0.7 Å and F by 0.7 Å", "r2SCAN_energies_along_it_eV": [0.0, 0.07, 0.15, 0.17, 0.17]}, {"hop": 2, "between": ["C", "B"], "largest_moves": "Y by 2.4 Å and Hf by 2.4 Å", "r2SCAN_energies_along_it_eV": [0.95, 1.24, 1.91, 2.93, 3.28, 3.01, 2.45, 2.09, 1.95, 0.89, 0.17]}, {"hop": 3, "between": ["A", "A"], "largest_moves": "Y by 3.8 Å and Hf by 0.5 Å", "r2SCAN_energies_along_it_eV": [0.0, 0.25, 1.69, 2.71, 3.15, 3.51, 3.18, 2.74, 1.91, 0.27, 0.0], "is_the_highest": true}], "a_sequence_of_hops_that_repeats": [1, 2, 2, 1, 3], "at_the_highest_saddle": "Nearest to the guest are 4 O at 1.87 to 1.99 Å."}, "r2SCAN_as_relaxed_by_sites_in_the_supercell_eV": {"96": 3.16, "288": 3.51}, "structures": {"about": "The cells are the host's r²SCAN ones. The atoms are those within 4.5 Å of the guest, in Å from it, as r²SCAN relaxed them. The saddle needn't lie beside the lowest form.", "space_group": "R-3m (166)", "conventional_cell_ang": [[3.796, 0.0, 0.0], [-1.898, 3.288, 0.0], [0.0, 0.0, 18.905]], "supercell_ang": [[15.185, 0.0, 0.0], [7.593, 13.151, 0.0], [0.0, 0.0, 18.905]], "lowest_form": ["Hf 0.00 0.00 0.00", "O 0.13 -0.08 1.99", "O 0.27 1.97 0.22", "O -1.57 -1.21 0.22", "O 1.77 -1.02 0.12", "F -1.64 0.95 -1.25", "F 0.26 -0.15 -2.32", "F 0.40 -2.58 -1.57", "F 2.44 0.94 -1.58", "Y 2.15 -1.24 -2.03", "Y 0.23 2.15 2.61", "Y -1.75 -1.27 2.61", "Y 2.11 -1.22 2.59", "Y -1.70 3.19 -0.33", "Y -3.61 -0.12 -0.33", "Y 2.16 3.21 -0.32", "Y -1.70 -3.48 -0.32", "O -1.63 3.15 1.92", "O -3.54 -0.16 1.92", "F -1.69 0.97 3.57", "O -3.57 2.06 0.23", "F 2.10 0.96 3.53", "F 0.22 -2.30 3.53", "Y 4.26 0.02 -0.17", "Y 2.11 -3.70 -0.17", "O 2.10 3.17 1.94", "O -1.70 -3.40 1.94", "Y -1.73 1.00 -3.84", "F -3.52 -2.30 -1.34", "F 0.23 4.20 -1.34", "O 3.99 -0.15 1.95", "O 2.13 -3.38 1.95", "F -1.67 3.12 -2.74", "F -3.54 -0.11 -2.74"], "highest_saddle": ["Hf 0.00 0.00 0.00", "O 0.07 0.04 1.87", "O 1.85 -0.69 -0.19", "O 0.33 1.94 -0.19", "O -1.72 -0.99 -0.06", "F 0.27 -1.88 -1.68", "F -1.49 1.17 -1.68", "Y 0.59 0.34 -2.66", "Y -1.94 -1.12 2.24", "Y 2.17 -1.04 2.18", "Y 0.19 2.40 2.18", "F -1.17 -0.68 -3.05", "F 2.40 1.38 -2.08", "Y -1.78 -3.22 -0.81", "Y -3.68 0.07 -0.81", "F 0.15 -2.18 3.09", "F -1.81 1.22 3.09", "F 2.09 1.21 3.05", "Y -1.78 3.37 -0.84", "Y 2.03 -3.22 -0.84", "O -1.79 -3.21 1.48", "O -3.68 0.06 1.48", "O 2.07 -3.11 1.39", "O -1.66 3.34 1.39", "Y 4.02 0.15 -0.76", "Y 2.14 3.40 -0.76", "O 3.97 0.06 1.46", "O 2.03 3.41 1.46", "O -3.62 2.25 -0.28", "O 0.14 -4.26 -0.28"]}, "notes_on_the_results": {"doubts": ["r²SCAN's barrier changed by +0.34 eV from the smaller supercell to the larger, so it may not be converged in the cell's size.", "In r²SCAN the search met a form with two or more host atoms on other elements' sites, 3.1 eV under the path's top. It doesn't follow such forms, and a path through them could be lower.", "The lowest form's or the saddle's largest moves, in the smaller cell and then in HSE06, add up to over 0.8 Å, so HSE06's value is less sure."]}, "warnings_in_any_run_including_those_set_aside": {"cutoff_below_recommended": "The cutoff of 420 eV is below the recommended 500 eV.", "changed_orbitals": "An atom's p, d or f electrons moved to other orbitals or atoms between two SCF runs.", "changed_spin": "The magnetic moment of an atom or the cell changed by 0.1 Bohr magnetons between two SCF runs.", "neb_end_point": "The first end point is at least 0.524 eV higher than another geometry on the same side of the energy maximum, so the barrier from this end point is underestimated.", "neb_electronic_states": "The barrier may be based on energies from two different electronic states.", "lost_moment": "An atom or the cell lost its initial magnetic moment.", "barrier_in_doubt": "The path is highest at an end point, so it has no barrier, to the accuracy of force_tolerance."}, "run_times": ["a first look at one charge, with several r²SCAN relaxations side by side, in our DFT code (97 atoms): 626 s on 16 vCPUs (AMD EPYC).", "a stretch of the search, which is many r²SCAN relaxations and elastic bands, in our DFT code, 7 runs (97 to 289 atoms): 3,798 to 6,791 s each on 16 vCPUs (AMD EPYC).", "r²SCAN single point, in our DFT code, 2 runs (97 atoms): 26 s each on 16 vCPUs (AMD EPYC).", "r²SCAN single point, at the higher cutoff and on the finer mesh, in our DFT code, 3 runs (289 atoms): 121 to 133 s each on 16 vCPUs (AMD EPYC).", "relaxations in r²SCAN and then in HSE06, in our DFT code, 2 runs (97 atoms): 125 to 126 s each on 16 vCPUs (AMD EPYC).", "elastic bands in r²SCAN and then in HSE06, with their ends' relaxations, in our DFT code (97 atoms): 690 s on 16 vCPUs (AMD EPYC).", "HSE06 single point, in our DFT code (97 atoms): 78 s on 16 vCPUs (AMD EPYC).", "r²SCAN single points that test a closed shell against spin-polarised states, in our DFT code, 3 runs (97 to 289 atoms): 78 to 356 s each on 16 vCPUs (AMD EPYC)."]}